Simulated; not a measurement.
{"formula": "GdB2", "space_group": "P6/mmm", "property": "surface energy and work function", "of": {"face": "(1 0 -1 1)", "termination": "B, with Gd at 0.39 Å beneath it as cut"}, "method": {"name": "r²SCAN on a slab", "program": "dft", "known_error": "In our r²SCAN tests on four faces of Fe and Ni, work functions were 0.25 to 1.0 eV too low, and Fe's mean surface energy matched measurement; other magnets' are untested."}, "notes": ["The slab was started in the crystal's magnetic order, and no other was tried at the face.", "The surface stress is rough: in our test on one face of a metal, it went from 0.8 to 1.9 N/m with the mesh and the thickness.", "The moments are sizes, for each element's outermost atoms, however deep those lie. Each is within a sphere whose radius is about 0.4 of its atom's shortest bond, so a change in that bond at the face changes the value by that alone.", "The cut breaks 37.2 Gd–B (2.75 Å), 12.4 Gd–Gd (3.30 Å) and 6.2 B–B (1.90 Å) bonds per nm², for the two new faces together.", "The slab is bare and stoichiometric. A learned potential (PET-OMat, with Tb for Gd) chose its cut and starting positions, from which r²SCAN relaxed it. A reconstruction may have been missed, and no other thickness was tried.", "The remaining notes are on the crystal's structure and ground state.", "The measured crystal that matches it was made under high pressure, and may be only metastable at normal pressure.", "r²SCAN can choose the wrong magnetic order in a metal."], "values": {"surface_energy_J_per_m2": 1.65, "work_function_eV": 2.98, "tensile_surface_stress_averaged_over_directions_N_per_m": 2.4, "outer_atoms_move_out_from_slab_middle_A": {"B": -0.34}, "moment_within_spheres_of_topmost_atoms_μB": {"Gd": 7.06}, "their_moment_within_spheres_in_the_crystal_μB": {"Gd": 7.09}}, "structure": {"cell": {"a": 3.296, "c": 3.966}, "sites": [["Gd", "1a", 0, 0, 0], ["B", "2d", "1/3", "2/3", 0.5]], "relaxed_in": "r²SCAN", "starting_structure": "a measured one from the Crystallography Open Database", "slab": {"atoms": 15, "thickness_A": 11.6, "surface_cell": {"a": 3.3, "b": 5.16, "gamma": 71.4}}}, "ground_state": {"method": "r²SCAN", "program": "dft", "energy_above_hull_meV_per_atom": 64, "magnetic_order": "ferromagnetic"}, "run_times": {"this_property": ["The learned potential PET-OMat, first guess at the structure, which DFT may not use (3 atoms): 8 s on 4 vCPUs (Intel Xeon).", "The learned potential PET-OMat, screening and relaxations of candidate slabs, 4 runs (at most 96 atoms): from 16 s (1 face) to 1.8 min (12 faces) on 16 vCPUs, summing to 2.9 min.", "r²SCAN relaxation in a fixed cell, 4 runs (spin-polarised, cell with vacuum): from 23 s (15 atoms, 121 k-points, 5 steps) to 31 s (24 atoms, 55 k-points, 5 steps) on 16 vCPUs (AMD EPYC), summing to 1.9 min.", "r²SCAN single point, 5 runs (spin-polarised): from 11 s (6 atoms, 2,890 k-points) to 72 s (15 atoms, 289 k-points, cell with vacuum) on 16 vCPUs, summing to 3.1 min.", "r²SCAN single point, 3 runs (spin-polarised): from 76 s (3 atoms, 5,474 k-points) to 99 s (6 atoms, 2,737 k-points) on 4 vCPUs, summing to 4.4 min.", "Together these used 2.4 vCPU-hours.", "These runs were for 4 cuts of its faces together."]}}